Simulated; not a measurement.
{"formula": "CaYPt2", "space_group": "P4/mmm", "property": "electron–phonon coupling and superconductivity", "method": {"name": "Harmonic phonons and their coupling to the electrons by linear response in r²SCAN, without spin–orbit coupling, and then the isotropic Eliashberg equations, with an assumed μ* of 0.13, the conventional value (arXiv:cond-mat/9604124), which we take at the phonons' root mean square energy", "program": "dft", "known_error": "In our tests on 39 superconductors it gave 0.3 to 5.5 times the measured transition temperature, and typically 1.3 times, on 20 its λ was typically 1.5 times the value inferred from experiment, and a few metals that hardly superconduct, or don't, got transitions of up to 12 K."}, "notes": ["The mesh of phonons stands for a supercell 12 Å wide. The electrons' smearing of 0.4 eV, with which the phonons were calculated, can hide a weak charge-density wave. For the sums over the Fermi surface, the phonons and their coupling were interpolated onto a much denser mesh.", "Spin–orbit coupling is left out, which may matter with Pt.", "A transition temperature of zero means that none was found down to 0.1 K."], "caution": "Some of these results are doubtful; see the notes after them.", "structure": {"cell": {"a": 3.475, "c": 7.005}, "sites": [["Ca", "1a", 0, 0, 0], ["Y", "1b", 0, 0, 0.5], ["Pt", "2h", 0.5, 0.5, 0.2675]], "relaxed_in": "r²SCAN", "starting_structure": "a calculated one from the Alexandria database"}, "values": {"electron_phonon_coupling_lambda": 0.21, "lambda_by_the_element_that_moves": {"Ca": 0.03, "Y": 0.04, "Pt": 0.14}, "three_lowest_branches_share_of_lambda_percent": 43, "most_strongly_coupled_share_of_the_zone_that_gives_half_of_lambda_percent": 44, "superconducting_temperature_K": 0.0, "superconducting_temperature_at_other_mu_star_K": {"0.10": 0, "0.16": 0}, "superconducting_temperature_anisotropic_K": 0.0, "sommerfeld_coefficient_with_phonon_enhancement_mJ_per_K2_per_mol_of_formula_units": 4.6, "states_of_both_spins_at_fermi_level_per_eV_per_atom": 0.4, "plasma_energy_eV": 6.1, "root_mean_square_fermi_speed_1e6_m_per_s": 0.87, "coupling_weighted_logarithmic_mean_phonon_energy_meV": 9.3, "coupling_weighted_root_mean_square_phonon_energy_meV": 13, "lambda_times_mean_square_phonon_energy_meV2": 35, "phonon_energy_below_which_half_of_lambda_lies_meV": 8.0, "highest_phonon_energy_meV": 29}, "ground_state": {"method": "r²SCAN", "program": "dft", "energy_above_hull_meV_per_atom": 27, "magnetic_order": "none"}, "notes_on_the_results": {"notes": ["With an eighth of the points on the mesh for the Fermi surface, λ comes out 2% higher. The full mesh's density of states is within 3% of the converged one. The phonons' own mesh wasn't refined. At q = (0, 0, 0.5), q = (0.5, 0, 0.5) and q = (0.5, 0.5, 0.5) in the reciprocal axes of the cell that is given, where a distortion would double the primitive cell, the phonons are merely interpolated, so an instability there could be missed.", "The remaining notes are on the crystal's structure and ground state.", "The crystal lies 27 meV per atom above another structure of this formula, one built by analogy with a form of LuYPt₂, in space group Pmn2_1."]}, "run_times": {"this_property": ["r²SCAN single point (4 atoms, 100 k-points): 4 s on 4 vCPUs (Intel Xeon).", "r²SCAN relaxation (4 atoms, 432 k-points, 4 steps): 10 s on 4 vCPUs (Intel Xeon).", "r²SCAN relaxation (4 atoms, 2,560 k-points, 4 steps): 20 s on 16 vCPUs (Intel Xeon).", "r²SCAN DFPT electron–phonon coupling with its ground state, Boltzmann resistivity and Eliashberg equations (4 atoms, 432 k-points, 16-point q-mesh, 8,192-point fine k- and q-mesh): 24 min on 16 vCPUs (Intel Xeon).", "Together these used 6.6 vCPU-hours."]}}